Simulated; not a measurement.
{"formula": "BeAlSiO4(OH)", "space_group": "P2_1/c", "property": "the electronic and static permittivities, Born charges and optical vibrations at Γ", "method": {"name": "the dielectric response, starting from the crystal as relaxed in HSEsol", "program": "our DFT code", "run_in": "HSEsol", "as_run": ["Our DFT code calculated the response to a field and the vibrations at Γ by perturbation theory in HSEsol, for the relaxed crystal. The force constants come from a coarser k-mesh than usual, and are corrected by the change that r²SCAN shows between the two."], "by_quantity": ["birefringence: HSEsol, of the electrons alone, at long wavelengths; in size", "refractive index: HSEsol, of the electrons alone, at long wavelengths"], "in_general": "Perturbation theory gives the electronic permittivity and, except in most magnets, the Born charges. Where it can't take the ground state's functional, another stands in. Harmonic vibrations give the ions' part. Against measurements, r²SCAN's electronic permittivity was typically 5% off (HSE06's 2%), at worst 31% high or 66% low, and the top frequency 3%. Across 120 crystals, r²SCAN's static permittivity was typically 4% off below 20, and 21% above. Our DFT code gives the electrons' response and force constants. A repeat uses VASP. Our own scripts take slopes where runs give only forces or Berry phases, impose symmetry and sum rules, find the modes, and apply Gonze and Lee's formulas."}, "notes": ["Our DFT code calculated the response to a field and the vibrations at Γ by perturbation theory in HSEsol, for the relaxed crystal. The force constants come from a coarser k-mesh than usual, and are corrected by the change that r²SCAN shows between the two."], "values": {"electronic_permittivity": 2.72, "static_permittivity": 6.4, "refractive_index": 1.649, "birefringence": 0.02, "lowest_optical_vibration_at_Γ_in_cm⁻¹": 91, "highest_vibration_at_Γ_without_the_longitudinal_shift_in_cm⁻¹": 3764, "highest_vibration_at_Γ_with_the_longitudinal_shift_in_cm⁻¹": 3764}, "structure": {"cell": {"a": 4.602, "b": 14.243, "c": 4.751, "beta": 100.21}, "sites": [["Be", "4e", 0.043, 0.1989, 0.3268], ["Al", "4e", 0.4579, 0.555, 0.2484], ["H", "4e", 0.5142, 0.2046, 0.478], ["Si", "4e", 0.0365, 0.6002, 0.6767], ["O", "4e", 0.0275, 0.7003, 0.8436], ["O", "4e", 0.1519, 0.6229, 0.3781], ["O", "4e", 0.2635, 0.5321, 0.8815], ["O", "4e", 0.2893, 0.0531, 0.8992], ["O", "4e", 0.3791, 0.1681, 0.342]], "relaxed_in": "HSEsol", "starting_structure": "a measured one from the Crystallography Open Database"}, "notes_on_the_results": {"notes": ["Electronic permittivity ε∞, with the ions held: 2.70 along b, and from 2.69 to 2.76 in the plane of a and c, with a mean of 2.72. Well below the gap and above the vibrations, the mean gives a refractive index of 1.649, and the birefringence is 0.020.", "Born charges in e, as means over directions, with their range over an element's sites: Be +1.88, Al +3.04, H +0.51, Si +3.23, O −1.84 to −1.43.", "Static permittivity, with the ions free and the cell held: 6.40 along b, and from 5.86 to 7.05 in the plane of a and c, with a mean of 6.44. Of the 3.72 that the ions add to the mean, 0.53 comes from the vibration at 399 cm⁻¹ (kinetic energy 59% O and 31% Al) and 0.30 from that at 445 cm⁻¹ (77% O and 14% Al). The polar vibrations' mean frequency, weighted by what each adds and taken over inverse squares, is 514 cm⁻¹. That leaves out those under 310 cm⁻¹, which together add only 0.06.", "Optical vibrations at Γ, without the longitudinal shift, run from 91 to 3764 cm⁻¹, and number 105. The lowest one's kinetic energy is 55% O, 21% Al and 20% Si, and the highest one's 94% H. With the field that a long polar wave brings, the highest frequency in any direction is 3764 cm⁻¹."]}, "run_times": {"this_calculation": ["Our DFT code, HSEsol DFPT Γ-point phonons with their ground state (36 atoms, 16 k-points): 40 min on 16 vCPUs (AMD EPYC).", "Our DFT code, r²SCAN DFPT Γ-point phonons with their ground state, 2 runs (36 atoms): 34 s (30 k-points) and 44 s (16 k-points) on 16 vCPUs (AMD EPYC).", "Our DFT code, HSEsol single point (36 atoms, 10 k-points): 26 s on 16 vCPUs (AMD EPYC).", "Our DFT code, HSEsol DFPT permittivity and Born charges with their ground state (36 atoms, 10 k-points): 3.9 min on 16 vCPUs (Intel Xeon).", "Together these used 12 vCPU-hours."]}}